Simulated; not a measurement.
{"formula": "Ba2YNbO6", "space_group": "C2/m", "property": "band gap under pressure", "method": {"name": "r²SCAN, from cells of slightly less and more volume with the shape and atoms relaxed, at 0 K", "program": "dft", "known_error": "In our tests of r²SCAN on nine mostly stiff crystals without moments, the gap's dE/d ln V was on average 1.0 eV from the measured one and its dE/dP 7 meV per GPa, though a soft crystal's error per GPa can be many times that."}, "notes": ["The remaining notes are on the crystal's structure and ground state.", "In a wide-gap oxide of Ti, V, Nb, Ta, Mo or W, the gap in r²SCAN is typically 0 to 15% below the measured edge of absorption, by our tests."], "caution": "Some of these results are doubtful; see the notes after them.", "structure": {"cell": {"a": 10.343, "b": 5.973, "c": 5.992, "beta": 125.34}, "sites": [["Ba", "4i", 0.2497, 0, 0.7487], ["Y", "2a", 0, 0, 0], ["Nb", "2d", 0, 0.5, 0.5], ["O", "4i", 0.2646, 0, 0.2274], ["O", "8j", 0.0191, 0.2639, 0.2841]], "relaxed_in": "r²SCAN", "starting_structure": "a calculated one from the Alexandria database"}, "values": {"gap_slope_with_pressure_meV_per_GPa": 19.9, "gap_slope_with_log_volume_eV": -2.87, "least_direct_gap_slope_with_log_volume_eV": -3.0, "hydrostatic_bulk_modulus_GPa": 144}, "ground_state": {"method": "r²SCAN", "program": "dft", "energy_above_hull_meV_per_atom": 0, "band_gap_eV": 3.61, "magnetic_order": "none"}, "notes_on_the_results": {"notes": ["With 2% less and more volume (steps of 0.02 in ln V), and the shape and atoms relaxed, the pressure changes by +3.01 and −2.76 GPa, which is a bulk modulus of 144 GPa. Each 1% of volume changes a by 0.34%, b by 0.34% and c by 0.30%, and the angles too.", "The r²SCAN gap changes by +55 meV when squeezed and by −60 meV when stretched, so dE/d ln V is −2.87 eV and dE/dP is 19.9 meV per GPa.", "The least direct gap changes by +60 meV when squeezed and by −60 meV when stretched, so its dE/d ln V is −3.00 eV and its dE/dP is 20.8 meV per GPa.", "Its elastic constants didn't settle whether the structure is mechanically stable, and these results are for it with its symmetry kept."]}, "run_times": {"this_property": ["r²SCAN relaxation in a fixed cell, 7 runs (10 atoms, 294 k-points): from 6 s (3 steps) to 22 s (1 step) on 16 vCPUs, summing to 94 s.", "r²SCAN single point with band energies, 3 runs (10 atoms, 4×4×4 k-mesh): from 12 s to 17 s (both of those: bands at 75 k-points) on 4 vCPUs (Intel Xeon), summing to 42 s.", "Together these used 28 vCPU-minutes."]}}